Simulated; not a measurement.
{"formula": "Na2LiPdF6", "space_group": "P2_1/c", "property": "refractive index and optical absorption", "method": {"name": "r²SCAN by independent particles, moved to HSE06's gap, without excitons, local fields, phonons or spin–orbit coupling", "program": "dft", "known_error": "We have no test on magnets, and in our tests on 54 other crystals with direct gaps over 1.2 eV, it missed the refractive index measured below the gap by 3% on average."}, "notes": ["The onsets share the error of HSE06's gap. In our one test on a magnet of a 4d or 5d metal HSE06's gap was about 2 eV wider than the measured one, and in 44 magnetic insulators of 3d metals it missed by 0.7 eV on average.", "The remaining notes are on the crystal's structure and ground state.", "r²SCAN can choose the wrong magnetic order, or give one to a crystal that really has none."], "caution": "Some of these results are doubtful; see the notes after them.", "values": {"refractive_index_at_long_wavelengths": 1.58, "electronic_permittivity": 2.51, "refractive_index_at_589_nm": 1.62, "refractive_index_at_589_nm_by_polarisation": {"at 5° from a": 1.59, "along b": 1.62, "nearly perpendicular to the ab plane": 1.64}, "birefringence_at_long_wavelengths": 0.043, "birefringence_at_589_nm": 0.046, "abbe_number": 19, "onset_of_direct_absorption_at_1_per_μm_eV": 2.87, "onset_above_band_gap_eV": 0.07, "onset_of_direct_absorption_at_10_per_μm_eV": 5.62, "direct_absorption_at_589_nm_per_μm": 0, "efficiency_of_an_ideal_solar_cell_0.5_μm_thick_by_direct_absorption_percent": 2.7}, "structure": {"cell": {"a": 5.436, "b": 5.555, "c": 9.186, "beta": 123.54}, "sites": [["Na", "4e", 0.2145, 0.0612, 0.7388], ["Li", "2a", 0, 0, 0], ["Pd", "2d", 0.5, 0, 0.5], ["F", "4e", 0.1243, 0.2159, 0.4419], ["F", "4e", 0.253, 0.7103, 0.4395], ["F", "4e", 0.3696, 0.0446, 0.2554]], "relaxed_in": "r²SCAN", "starting_structure": "a calculated one from the Alexandria database"}, "ground_state": {"method": "r²SCAN", "program": "dft", "energy_above_hull_meV_per_atom": 18, "magnetic_order": "ferromagnetic", "kind_of_order_is_decided_in_this_method": false}, "notes_on_the_results": {"notes": ["Every transition is moved up by 1.76 eV, which makes the least direct gap 2.80 eV, as in HSE06. That is also its band gap.", "The transition across r²SCAN's least direct gap, at Γ, is forbidden or nearly so: its Kane energy 2|p|²/m is under 0.01 eV. No transition at that point up to 3.0 eV higher has a mean Kane energy of 1 eV.", "The polarisations' onsets lie close together: their spread, from where one reaches 1 per μm to where all do, is 0.04 eV.", "Up to 10 eV, the mean ε₂, smoothed by 0.1 eV, has peaks of 0.31 at 3.0 eV, 0.40 at 4.7 eV, 3.9 at 6.3 eV and 4.1 at 7.7 eV.", "Sunlight (AM1.5G) offers 3.1 mA/cm² above the band gap of 2.80 eV, of which a film 500 nm thick on a mirror, with no reflection at its front, absorbs 1.2. With only the radiative loss of a perfect absorber with that gap, a film's efficiency would be 2.7%. That is as uncertain as the absorption near the edge.", "The shift exceeds the gap that it corrects, so the strength of the absorption near the edge is uncertain. Where that absorption is strong, the index is uncertain too, even at long wavelengths. In a magnet one shift for all transitions is crude, and those within an ion's own shell, which colour many such crystals, are missing.", "The remaining notes are on the crystal's structure and ground state.", "The magnetic order is undecided, since the lowest states are too close to rank with confidence.", "The gap depends on the order: in r²SCAN and on the same k-points, another state, with opposed spins and no net moment, has a gap that is 0.10 eV wider.", "Without a U, the gap in r²SCAN of a compound with moments on an open d shell can be several times too narrow."]}, "run_times": {"this_property": ["HSE06 single point with band energies (20 atoms, 36 k-points, bands at 7 k-points, spin-polarised): 72 s on 16 vCPUs (Intel Xeon).", "r²SCAN single point with independent-particle optics (20 atoms, 168 k-points, 84-point k-mesh for the optics, 146 bands, k·p interpolation between the k-points, spin-polarised): 34 s on 16 vCPUs (AMD EPYC).", "r²SCAN single point with independent-particle optics (20 atoms, 168 k-points, 1 k-point for the optics, 36 empty bands, spin-polarised): 32 s on 16 vCPUs (Intel Xeon).", "Together these used 37 vCPU-minutes."]}}